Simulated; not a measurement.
{"formula": "Cd4Al6O12S", "space_group": "I-43m", "property": "phonon spectrum", "method": {"name": "harmonic phonons by finite displacements in r²SCAN", "program": "The DFT code for the forces and phonopy 4.13 for the interpolation, with our own scripts for the force constants and sums", "known_error": "In our tests of r²SCAN on insulators without moments, the highest optical frequency at Γ, without any longitudinal shift, was typically 1.3% from the measured one (91 crystals) and the entropy at 298 K 1.2% (62), with nine in ten within about 6 and 4%, but one soft polar mode was 30% too low."}, "notes": ["The force constants are from frozen waves at 3 distinct wavevectors, on a superlattice that is at least 15 Å across.", "The LO–TO splitting is from Born charges and ε∞ found by perturbation theory with r²SCAN.", "The optical frequencies at Γ are without the shift of the longitudinal modes.", "The sums over the modes are given whether or not the crystal survives to each temperature, and leave out anharmonicity and thermal expansion.", "An instability between the calculated wavevectors could be missed, as could a weak one to a uniform strain.", "The Debye temperature is that of a Debye spectrum with the same mean frequency, and can lie far from the usual one, which rests on the sound waves.", "The dispersion's lines are in the reciprocal axes of the conventional cell, and run from Γ up to the wave that doubles the primitive cell. A point with * is interpolated, which is least sure for the lowest branches, and can make a real mode imaginary. At ζ = 0 the longitudinal modes have their shift for that direction.", "The remaining notes are on the crystal's structure and ground state.", "The gap in r²SCAN is typically 20 to 30% too narrow, by our tests."], "values": {"has_imaginary_modes": false, "highest_frequency_cm-1": 893, "optical_frequencies_at_gamma_cm-1": [81, 81, 81, 92, 92, 92, 115, 115, 121, 121, 121, 139, 166, 166, 166, 172, 197, 197, 197, 260, 260, 261, 261, 261, 263, 265, 265, 265, 301, 301, 301, 371, 371, 371, 421, 421, 421, 430, 430, 430, 471, 471, 572, 572, 572, 572, 598, 598, 672, 672, 672, 711, 711, 711, 797, 819, 819, 819, 829, 829, 829, 847, 847, 865, 865, 865], "highest_longitudinal_frequency_at_gamma_cm-1": 893, "frequencies_at_zone_boundary_cm-1": {"N": [56, 60, 68, 71, 86, 91, 91, 94, 103, 104, 105, 115, 130, 130, 136, 149, 166, 168, 190, 201, 217, 237, 244, 247, 249, 256, 258, 267, 267, 273, 276, 293, 314, 340, 342, 344, 370, 380, 414, 420, 430, 433, 439, 477, 494, 562, 567, 576, 595, 613, 630, 652, 670, 673, 679, 718, 746, 807, 810, 816, 828, 831, 832, 834, 846, 866, 871, 872, 892], "H": [64, 64, 64, 90, 90, 90, 92, 92, 92, 109, 109, 127, 127, 127, 149, 174, 174, 174, 199, 199, 223, 223, 223, 251, 251, 251, 263, 263, 263, 316, 316, 316, 318, 319, 319, 319, 350, 350, 413, 413, 413, 444, 444, 444, 522, 556, 556, 620, 620, 620, 640, 640, 640, 698, 698, 698, 700, 811, 814, 814, 814, 831, 831, 831, 867, 867, 880, 880, 880]}, "dispersion_cm-1": {"(ζ, 0, 0)": {"ζ = 0": [0, 0, 0, 81, 81, 81, 92, 92, 92, 115, 115, 121, 121, 134, 139, 166, 166, 166, 172, 197, 197, 204, 260, 260, 261, 261, 263, 265, 265, 265, 272, 301, 301, 304, 371, 371, 371, 421, 421, 429, 430, 430, 445, 471, 471, 572, 572, 572, 572, 598, 598, 672, 672, 688, 711, 711, 731, 797, 819, 819, 829, 829, 829, 847, 847, 865, 865, 865, 893], "ζ = 1/2*": [53, 53, 77, 81, 81, 88, 92, 95, 95, 108, 111, 121, 125, 125, 128, 162, 168, 168, 197, 207, 207, 222, 235, 247, 254, 254, 263, 263, 264, 281, 284, 311, 311, 315, 344, 344, 377, 386, 418, 418, 425, 439, 439, 454, 506, 560, 564, 593, 593, 609, 623, 656, 656, 686, 709, 709, 724, 804, 816, 816, 826, 830, 830, 831, 854, 870, 872, 872, 888], "ζ = 1": [64, 64, 64, 90, 90, 90, 92, 92, 92, 109, 109, 127, 127, 127, 149, 174, 174, 174, 199, 199, 223, 223, 223, 251, 251, 251, 263, 263, 263, 316, 316, 316, 318, 319, 319, 319, 350, 350, 413, 413, 413, 444, 444, 444, 522, 556, 556, 620, 620, 620, 640, 640, 640, 698, 698, 698, 700, 811, 814, 814, 814, 831, 831, 831, 867, 867, 880, 880, 880]}, "(ζ, ζ, 0)": {"ζ = 0": [0, 0, 0, 81, 81, 81, 92, 92, 92, 115, 115, 121, 121, 134, 139, 166, 166, 166, 172, 197, 197, 204, 260, 260, 261, 261, 263, 265, 265, 265, 272, 301, 301, 304, 371, 371, 371, 421, 421, 429, 430, 430, 445, 471, 471, 572, 572, 572, 572, 598, 598, 672, 672, 688, 711, 711, 731, 797, 819, 819, 829, 829, 829, 847, 847, 865, 865, 865, 893], "ζ = 1/4*": [35, 40, 76, 79, 80, 84, 89, 92, 94, 110, 112, 116, 121, 126, 136, 157, 162, 165, 197, 199, 207, 218, 244, 251, 254, 258, 262, 266, 266, 271, 273, 302, 308, 315, 357, 364, 369, 401, 417, 425, 430, 432, 441, 475, 485, 566, 569, 575, 582, 605, 613, 663, 669, 681, 699, 714, 739, 800, 815, 817, 829, 830, 831, 839, 847, 865, 868, 871, 891], "ζ = 1/2": [56, 60, 68, 71, 86, 91, 91, 94, 103, 104, 105, 115, 130, 130, 136, 149, 166, 168, 190, 201, 217, 237, 244, 247, 249, 256, 258, 267, 267, 273, 276, 293, 314, 340, 342, 344, 370, 380, 414, 420, 430, 433, 439, 477, 494, 562, 567, 576, 595, 613, 630, 652, 670, 673, 679, 718, 746, 807, 810, 816, 828, 831, 832, 834, 846, 866, 871, 872, 892]}, "(ζ, ζ, ζ)": {"ζ = 0": [0, 0, 0, 81, 81, 81, 92, 92, 92, 115, 115, 121, 121, 134, 139, 166, 166, 166, 172, 197, 197, 204, 260, 260, 261, 261, 263, 265, 265, 265, 272, 301, 301, 304, 371, 371, 371, 421, 421, 429, 430, 430, 445, 471, 471, 572, 572, 572, 572, 598, 598, 672, 672, 688, 711, 711, 731, 797, 819, 819, 829, 829, 829, 847, 847, 865, 865, 865, 893], "ζ = 1/2*": [69, 69, 73, 73, 73, 76, 76, 76, 116, 116, 116, 123, 123, 123, 133, 151, 151, 193, 193, 193, 206, 247, 247, 249, 249, 249, 263, 263, 263, 266, 289, 289, 289, 356, 356, 356, 379, 379, 379, 406, 432, 432, 478, 478, 478, 565, 565, 565, 613, 613, 613, 671, 671, 678, 678, 678, 776, 809, 809, 809, 826, 834, 834, 846, 846, 846, 879, 879, 879], "ζ = 1": [64, 64, 64, 90, 90, 90, 92, 92, 92, 109, 109, 127, 127, 127, 149, 174, 174, 174, 199, 199, 223, 223, 223, 251, 251, 251, 263, 263, 263, 316, 316, 316, 318, 319, 319, 319, 350, 350, 413, 413, 413, 444, 444, 444, 522, 556, 556, 620, 620, 620, 640, 640, 640, 698, 698, 698, 700, 811, 814, 814, 814, 831, 831, 831, 867, 867, 880, 880, 880]}}, "density_of_states": {"bin_width_cm-1": 50, "percent_of_modes": [1, 12, 9, 6, 7, 11, 5, 4, 7, 3, 1, 5, 4, 5, 2, 0, 11, 6]}, "mean_frequency_cm-1": 411, "mean_frequency_by_element_cm-1": {"Cd": 119, "Al": 487, "O": 485, "S": 245}, "debye_temperature_of_the_mean_frequency_K": 789, "widest_gap_cm-1": 34, "branch_groups": [{"branches": 45, "range_cm-1": [0, 522], "kinetic_energy_percent": {"O": 44, "Cd": 27, "Al": 23}}, {"branches": 12, "range_cm-1": [556, 776], "kinetic_energy_percent": {"O": 60, "Al": 39}}, {"branches": 12, "range_cm-1": [797, 893], "kinetic_energy_percent": {"O": 75, "Al": 25}}], "zero_point_energy_meV_per_atom": 76.5, "vibrational_free_energy_meV_per_atom": {"50 K": 76, "100 K": 74, "200 K": 65, "298 K": 48, "600 K": -36, "1000 K": -202}, "vibrational_entropy_J_per_K_mol_atoms": {"50 K": 1.7, "100 K": 5.6, "200 K": 13.0, "298 K": 19.3, "600 K": 33.5, "1000 K": 45.4}, "isochoric_heat_capacity_J_per_K_mol_atoms": {"50 K": 3.5, "100 K": 7.9, "200 K": 13.9, "298 K": 17.7, "600 K": 22.4, "1000 K": 24.0}, "isochoric_specific_heat_at_298_K_J_per_g_K": 0.486, "mean_on_site_force_constant_N_per_m": {"Cd": 134, "Al": 468, "O": 287, "S": 121}, "rms_displacement_along_one_axis_at_298_K_Å": {"Cd": 0.093, "Al": 0.077, "O": 0.097, "S": 0.093}, "rms_displacement_along_one_axis_at_0_K_Å": {"Cd": 0.04, "Al": 0.044, "O": 0.058, "S": 0.051}}, "structure": {"cell": {"a": 8.843}, "sites": [["Cd", "8c", 0.1659, 0.1659, 0.1659], ["Al", "12d", 0.25, 0.5, 0], ["O", "24g", 0.1404, 0.1404, 0.4126], ["S", "2a", 0, 0, 0]], "relaxed_in": "r²SCAN", "starting_structure": "a calculated one from the Materials Project"}, "ground_state": {"method": "r²SCAN", "program": "dft", "energy_above_hull_meV_per_atom": 0, "magnetic_order": "none"}, "notes_on_the_results": {"notes": ["The zone's boundary is listed only where a wave doubles the cell. The softest mode there has 67% of its kinetic energy on Cd, 17% on O and 16% on Al."]}, "run_times": {"this_property": ["r²SCAN single point (23 atoms, 4×4×4 k-mesh): 16 s on 4 vCPUs (AMD EPYC).", "r²SCAN single point, 32 runs: from 11 s (23 atoms, 4×4×4 k-mesh) to 31 s (46 atoms, 32 k-points) on 16 vCPUs (AMD EPYC), summing to 12 min.", "r²SCAN DFPT permittivity and Born charges with their ground state (23 atoms, 3×3×3 k-mesh, further k-points of its own for the field's response): 16 s on 16 vCPUs (AMD EPYC).", "phonopy, phonon spectrum and thermal properties from given force constants (23 atoms): 2 s on 4 vCPUs (AMD EPYC).", "phonopy, phonon density of states from given force constants (23 atoms): 2 s on 4 vCPUs (AMD EPYC).", "phonopy, phonon dispersion from given force constants (23 atoms): 2 s on 4 vCPUs (AMD EPYC).", "Together these used 3.3 vCPU-hours."]}}